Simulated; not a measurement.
{"formula": "La3Ni2Cu2Si4", "space_group": "Immm", "property": "plasma frequency and Fermi velocity", "method": {"name": "r²SCAN", "program": "The DFT code and BoltzTraP2 26.3.1", "known_error": "In our tests on 28 metals, its plasma frequencies missed the measured ones by 13% in the median and were mostly too high, most of all in the magnets Fe and FeSn, at 1.7 and 2.6 times the measured."}, "notes": ["BoltzTraP2 interpolated the bands from 507 irreducible k-points. The sums over the Fermi surface are at 300 K, without spin–orbit coupling. The plasma frequency is Drude's, unscreened. All electrons are taken to have one mean free path λ, which isn't calculated. Correlations that make electrons heavier are left out."], "values": {"plasma_frequency_eV": 3.2, "rms_fermi_velocity_1e5_m_per_s": 3.36, "resistivity_times_mean_free_path_1e-16_ohm_m2": 17.4, "lowest_plasma_frequency_eV": 2.56, "highest_plasma_frequency_eV": 3.69, "resistivity_times_mean_free_path_along_best_axis_1e-16_ohm_m2": 13.5, "resistivity_times_mean_free_path_along_worst_axis_1e-16_ohm_m2": 29.5}, "structure": {"cell": {"a": 4.151, "b": 4.237, "c": 23.679}, "sites": [["La", "2a", 0, 0, 0], ["La", "4j", 0.5, 0, 0.1527], ["Ni", "4i", 0, 0, 0.2486], ["Cu", "4j", 0.5, 0, 0.4003], ["Si", "4i", 0, 0, 0.4486], ["Si", "4j", 0.5, 0, 0.2967]], "relaxed_in": "r²SCAN", "starting_structure": "a calculated one from the Open Quantum Materials Database"}, "ground_state": {"method": "r²SCAN", "program": "dft", "energy_above_hull_meV_per_atom": 3, "magnetic_order": "none"}, "notes_on_the_results": {"notes": ["The plasma frequency is 3.69 eV along a, 3.26 along b and 2.56 along c, with a root mean square of 3.20. On their own k-mesh, these sums have 0.66 states per eV and atom at the Fermi level.", "The resistivity times λ is 13.5 × 10⁻¹⁶ Ω m² along a, 15.6 along b and 29.5 along c, with a harmonic mean of 17.4."]}, "run_times": {"this_property": ["r²SCAN single point with band energies, 5 runs (11 atoms, 240 k-points): from 11 s (bands at 82 k-points) to 32 s (bands at 507 k-points) on 16 vCPUs (AMD EPYC), summing to 1.7 min.", "BoltzTraP2, band interpolation and Boltzmann transport, 3 runs (11 atoms, 6 bands): from 3 s (82 irreducible k-points) to 5 s (507 irreducible k-points) on 4 vCPUs (AMD EPYC), summing to 12 s.", "Together these used 28 vCPU-minutes."]}}